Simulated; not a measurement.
{"formula": "Ni4Al", "space_group": "I4/m", "property": "orbital make-up of the electronic states", "method": {"name": "r²SCAN, with Löwdin's projections of the states", "program": "our DFT code", "known_error": "In our tests on 61 crystals, our DFT code and VASP agreed within 0.05 eV on a centre and 1 point on a share nine times in ten, but another choice of orbitals often changes a share by 10 to 60% of itself, and typically moves a centre by 0.1 eV, or by 0.3 for an early metal's d and 0.7 for a metal's p."}, "notes": ["Our DFT code projects the states on free atoms' orbitals, made orthogonal by Löwdin's method, and our own script averages over energy, so counts and shares are approximate.", "A shell's centre is the mean energy of the middle 80% of its filled states, over all its element's atoms, and its marks are the means around their 10% and 90% points. Its count includes its share of the bonds, so a formally empty shell has one too.", "Energies are from the Fermi level, and states are counted down to −12 eV, or −17 for Al 3p. A shell may have gaps between its marks, so its centre is a mean and needn't be a level. Weight in a distant band can pull a mark far out, and the centre too.", "Densities of states are of both spins, and are converged to about 5%, except beside narrow peaks and in dips. Those at the Fermi level are averaged over about 0.1 eV, so beside a steep edge they take in its tail.", "The rest of the states lies in shells that aren't named, such as most elements' outer s, or in no orbital, as between the atoms. Most metals' empty p shells aren't projected on, so their neighbours' counts and shares take in part of that weight."], "caution": "The crystal's structure or ground state is in some doubt; see the notes after the results.", "structure": {"cell": {"a": 5.55, "c": 3.546}, "sites": [["Ni", "8h", 0.197, 0.3998, 0], ["Al", "2a", 0, 0, 0]], "relaxed_in": "r²SCAN", "starting_structure": "a calculated one from the Alexandria database"}, "values": {"filled_shells": {"Ni 3d": {"electrons_per_atom": 8.9, "centre_eV": -2.11, "lower_mark_eV": -4.0, "upper_mark_eV": -0.7}, "Al 3p": {"electrons_per_atom": 2.6, "centre_eV": -4.23, "lower_mark_eV": -7.1, "upper_mark_eV": -1.5}}, "states_at_the_fermi_level_per_eV_per_atom": 0.87, "mean_states_per_eV_per_atom_in_ranges_from_the_fermi_level": {"−1.5 to 0 eV": 1.79, "−0.3 to 0 eV": 0.92, "0 to 0.3 eV": 0.92, "0 to 1.5 eV": 0.51}, "shares_at_the_fermi_level_percent": {"Ni 3d": 89, "Al 3p": 5, "the rest": 7}, "states_at_the_fermi_level_per_eV_per_atom_of_its_element": {"Ni 3d": 0.96, "Al 3p": 0.2}}, "ground_state": {"method": "r²SCAN", "program": "our DFT code", "energy_above_hull_meV_per_atom": 49, "magnetic_order": "ferromagnetic"}, "notes_on_the_results": {"notes": ["Within 1.5 eV of the Fermi level the density of states, per eV and atom and averaged over about 0.1 eV, is highest (2.54) at −1.25 eV. Within 1.5 eV of the Fermi level it is lowest (0.32) at the upper end of that range.", "The remaining notes are on the crystal's structure and ground state.", "DFT often gives a metal weak moments that the real one lacks, so this one's may not be real."]}, "run_times": {"this_property": ["Our DFT code, r²SCAN single point with density of states (5 atoms, 12×12×12 k-mesh, 22×22×22 k-mesh for the density of states, spin-polarised): 40 s on 16 vCPUs (AMD EPYC)."]}}